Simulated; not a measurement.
{"formula": "Er3Ag3Ga8", "space_group": "Immm", "property": "electric field gradients and quadrupole couplings", "method": {"name": "r²SCAN", "program": "our DFT code", "known_error": "In our tests on 74 crystals, 83 quadrupole couplings of various elements lay typically 10% from the measured ones, and within 25% four times in five, though small ones can be far off."}, "notes": ["The gradients are for atoms at rest. Vzz is the tensor's principal value of largest size. A coupling is the size of eQVzz/h, for the isotope's tabulated quadrupole moment Q (Stone, IAEA, INDC(NDS)-0833, 2021). A site's number counts its element's sites in the structure's order.", "In our tests on five metals of lanthanides with 4f in the core, each relaxed in both codes, our DFT code's and VASP's gradients at atoms other than the lanthanide and Pt differed by up to a quarter, and small ones and their asymmetries by more.", "Any hyperfine field from the 4f moments of Er is left out.", "The remaining notes are on the crystal's structure and ground state.", "Er is calculated as trivalent, with its 4f electrons held in the core, so their moment and levels are left out. Its PAW file is pslibrary's, regenerated with an added f projector that was set by agreement with VASP."], "caution": "Some of these results are doubtful; see the notes after them.", "values": {"sites": {"Er1": {"Vzz_1e21_V_per_m2": null}, "Er2": {"Vzz_1e21_V_per_m2": null}, "Ag1": {"Vzz_1e21_V_per_m2": -2.72, "asymmetry": 0.75}, "Ag2": {"Vzz_1e21_V_per_m2": -1.29, "asymmetry": 0.08}, "Ga1": {"Vzz_1e21_V_per_m2": -4.87, "asymmetry": 0.98, "isotope": "69Ga", "quadrupole_coupling_size_MHz": 20.1, "highest_NQR_line_MHz": 11.6}, "Ga2": {"Vzz_1e21_V_per_m2": 2.21, "asymmetry": 0.43, "Vzz_axis": "at 43° to its shortest bond (to Ga)", "isotope": "69Ga", "quadrupole_coupling_size_MHz": 9.16, "highest_NQR_line_MHz": 4.72}}}, "structure": {"cell": {"a": 4.254, "b": 9.471, "c": 12.803}, "sites": [["Er", "2a", 0, 0, 0], ["Er", "4i", 0, 0, 0.3009], ["Ag", "2d", 0.5, 0, 0.5], ["Ag", "4h", 0, 0.1966, 0.5], ["Ga", "8l", 0, 0.2813, 0.1432], ["Ga", "8l", 0, 0.3699, 0.341]], "relaxed_in": "r²SCAN", "starting_structure": "a calculated one from the Materials Project"}, "ground_state": {"method": "r²SCAN", "program": "our DFT code", "energy_above_hull_meV_per_atom": 0, "magnetic_order_without_4f_moments": "none"}, "notes_on_the_results": {"notes": ["In 10²¹ V/m², Vzz comes out as +6.0 (asymmetry 0.53) at Er1 and +6.79 (asymmetry 0.52) at Er2. That isn't given as a value, since the 4f electrons are frozen as a round shell, which leaves out their own gradient.", "By Löwdin's projections, Ga1's p orbital along the axis of Vzz holds 0.86 electrons, and the two across it 0.75 each on average; Ga2's p orbital along the axis of Vzz holds 0.75 electrons, and the two across it 0.82 each on average. These counts move charge from anions to cations, so they compare only between sites with like neighbours, and to about 0.03 electron. In our tests an imbalance of under 0.2 electron followed the gradient poorly.", "At Ag1 and Ag2, a coarser mesh of k-points may change the gradient by up to a quarter, or by 0.04 × 10²¹ V/m² where it is small.", "Where the asymmetry is near 1, Vzz's sign and axis say little."]}, "run_times": {"this_property": ["Our DFT code, r²SCAN single point with electric field gradients, 2 runs (14 atoms): 15 s (400 k-points) and 33 s (675 k-points) on 16 vCPUs (AMD EPYC).", "Our DFT code, r²SCAN single point (14 atoms, 400 k-points): 29 s on 16 vCPUs (AMD EPYC).", "Together these used 21 vCPU-minutes."]}}